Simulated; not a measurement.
{"formula": "MgRuSbO6", "space_group": "P4_2nm", "property": "electric field gradients and quadrupole couplings", "method": {"name": "r²SCAN", "program": "dft", "known_error": "In our tests on 74 crystals, none a known magnet or with a U, 83 quadrupole couplings lay typically 10% from the measured ones, but small ones can be far off, and in four salts with nearly degenerate d orbitals Fe's Mössbauer splittings were mostly 1.6 to 3 times too large."}, "notes": ["The gradients are for atoms at rest. Vzz is the tensor's principal value of largest size. A coupling is the size of eQVzz/h, for the isotope's tabulated quadrupole moment Q (Stone, IAEA, INDC(NDS)-0833, 2021). A site's number counts its element's sites in the structure's order.", "Spin–orbit coupling is left out, which can move the gradients at and beside Sb. In our tests it moved some heavy elements' by next to nothing, and Bi's in Bi₂Se₃ by over half.", "The gradients are those of the magnetic state, whose order, uneven filling of the orbitals or slight distortion can give a site a gradient or an asymmetry that the structure's symmetry forbids. Where it makes a site's atoms differ, the largest is given. An NQR line leaves out the hyperfine field of that order, which would split it.", "The remaining notes are on the crystal's structure and ground state.", "The magnetic orders were compared without spin–orbit coupling, which is strong on Ru, and can change which is lowest.", "r²SCAN can choose the wrong magnetic order, or give one to a crystal that really has none."], "caution": "Some of these results are doubtful; see the notes after them.", "structure": {"cell": {"a": 4.647, "c": 9.152}, "sites": [["Mg", "2a", 0, 0, 0], ["Ru", "2a", 0, 0, 0.3308], ["Sb", "2a", 0, 0, 0.6684], ["O", "4c", 0.1878, 0.1878, 0.4971], ["O", "4c", 0.1969, 0.1969, 0.1738], ["O", "4c", 0.2012, 0.2012, 0.8288]], "relaxed_in": "r²SCAN", "starting_structure": "a calculated one from the Alexandria database"}, "values": {"sites": {"Mg": {"Vzz_1e21_V_per_m2": 0.41, "asymmetry": 0.1, "isotope": "25Mg", "quadrupole_coupling_size_MHz": 1.97, "highest_NQR_line_MHz": 0.589}, "Ru": {"Vzz_1e21_V_per_m2": 2.1, "asymmetry": 0.28, "isotope": "101Ru", "quadrupole_coupling_size_MHz": 23.4, "highest_NQR_line_MHz": 6.91}, "Sb": {"Vzz_1e21_V_per_m2": -4.27, "asymmetry": 0.49, "Vzz_axis": "along c", "isotope": "121Sb", "quadrupole_coupling_size_MHz": 56.1, "highest_NQR_line_MHz": 16.1}, "O1": {"Vzz_1e21_V_per_m2": -8.4, "asymmetry": 0.97, "isotope": "17O", "quadrupole_coupling_size_MHz": 5.2, "highest_NQR_line_MHz": 1.38}, "O2": {"Vzz_1e21_V_per_m2": 9.72, "asymmetry": 0.74, "isotope": "17O", "quadrupole_coupling_size_MHz": 6.02, "highest_NQR_line_MHz": 1.66}, "O3": {"Vzz_1e21_V_per_m2": 11.0, "asymmetry": 0.72, "isotope": "17O", "quadrupole_coupling_size_MHz": 6.78, "highest_NQR_line_MHz": 1.88}}}, "ground_state": {"method": "r²SCAN", "program": "dft", "energy_above_hull_meV_per_atom": 40, "magnetic_order": "antiferromagnetic"}, "notes_on_the_results": {"notes": ["By Löwdin's projections, Sb's p orbital along the axis of Vzz holds 0.59 electrons, and the two across it 0.58 each on average. These counts move charge from anions to cations, so they compare only between sites with like neighbours, and to about 0.03 electron. In our tests an imbalance of under 0.2 electron followed the gradient poorly.", "Where the asymmetry is near 1, Vzz's sign and axis say little.", "The remaining notes are on the crystal's structure and ground state.", "Without a U, the gap in r²SCAN of a compound with moments on an open d shell can be several times too narrow."]}, "run_times": {"this_property": ["r²SCAN single point with electric field gradients (36 atoms, 100 k-points, spin-polarised): 24 s on 16 vCPUs (AMD EPYC).", "r²SCAN single point (36 atoms, 100 k-points, spin-polarised): 35 s on 16 vCPUs (AMD EPYC).", "Together these used 16 vCPU-minutes."]}}